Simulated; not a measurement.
{"formula": "SrCa3S4", "space_group": "Cmmm", "property": "dielectric response", "method": {"name": "r²SCAN perturbation theory, at 0 K", "program": "dft", "known_error": "In our tests against measurements, in r²SCAN, electronic permittivities of main-group and closed-shell compounds were typically 4% too high (65 crystals), and static ones under 20 were 4% off (85, mostly measured at room temperature)."}, "notes": ["The indices and the reflectance, at normal incidence, hold well below the gap and above the vibrations, and the polarisability is by Clausius and Mossotti's relation. A single permittivity is a mean over directions, and the single index and the reflectance follow from the mean electronic permittivity. The principal indices are listed lowest first, and the birefringence is their spread.", "Tensors have x along a and y in the plane of a and b, and a Born tensor is that of the atom at its site's listed position, with a row for each direction of the field. An element's sites are numbered in the structure's order.", "The listed frequencies are harmonic, at Γ and transverse, with each degenerate set given once. Stability away from Γ wasn't calculated.", "The remaining notes are on the crystal's structure and ground state.", "The gap in r²SCAN is typically 20 to 30% too narrow, by our tests."], "values": {"static_permittivity": 11.0, "electronic_permittivity": 4.51, "ionic_permittivity": 6.54, "refractive_index": 2.12, "principal_refractive_indices": [2.123, 2.124, 2.124], "birefringence": 0.001, "reflectance_below_the_gap": 0.129, "electronic_polarisability_Å3_per_formula_unit": 24.9, "static_permittivity_tensor": [[11.0, 0, 0], [0, 11.1, 0], [0, 0, 11.0]], "electronic_permittivity_tensor": [[4.51, 0, 0], [0, 4.51, 0], [0, 0, 4.51]], "born_charges_e": [{"site": "Sr", "mean": 2.36, "tensor": [[2.41, 0, 0], [0, 2.35, 0], [0, 0, 2.32]]}, {"site": "Ca1", "mean": 2.3, "tensor": [[2.26, 0, 0], [0, 2.29, 0], [0, 0, 2.35]]}, {"site": "Ca2", "mean": 2.35, "tensor": [[2.34, -0.07, 0], [-0.06, 2.36, 0], [0, 0, 2.34]]}, {"site": "S1", "mean": -2.34, "tensor": [[-2.32, 0, 0], [0, -2.37, 0], [0, 0, -2.32]]}, {"site": "S2", "mean": -2.34, "tensor": [[-2.36, 0, 0], [0, -2.31, 0], [0, 0, -2.36]]}], "infrared_active_frequencies_cm-1": [109, 109, 136, 147, 151, 180, 203, 204, 204, 226, 235, 250, 259, 262], "permittivity_that_each_adds": [0.02, 0.02, 0.04, 0.02, 0.0, 0.0, 1.66, 1.88, 1.52, 0.26, 0.61, 0.12, 0.23, 0.16], "other_optical_frequencies_cm-1": [148, 174, 178, 212, 215, 254, 275], "highest_polar_longitudinal_frequency_cm-1": 336}, "structure": {"cell": {"a": 8.187, "b": 11.575, "c": 4.09}, "sites": [["Sr", "2a", 0, 0, 0], ["Ca", "2b", 0.5, 0, 0], ["Ca", "4f", 0.25, 0.25, 0.5], ["S", "4h", 0.259, 0, 0.5], ["S", "4i", 0, 0.2545, 0]], "relaxed_in": "r²SCAN", "starting_structure": "a calculated one from the Alexandria database"}, "ground_state": {"method": "r²SCAN", "program": "dft", "energy_above_hull_meV_per_atom": 15, "magnetic_order": "none"}, "notes_on_the_results": {"notes": ["Of the 6.54 that the ions add to the mean permittivity, 1.88 comes from the vibration at 204 cm⁻¹ (kinetic energy 58% S and 40% Ca), 1.66 from that at 203 cm⁻¹ (55% S and 43% Ca) and 1.52 from that at 204 cm⁻¹ (57% S and 43% Ca). The polar vibrations' mean frequency, weighted by what each adds and taken over inverse squares, is 210 cm⁻¹.", "The lowest optical vibration's kinetic energy is 37% Ca, 36% Sr and 27% S, and the highest one's 100% S.", "The structure's symmetry forbids piezoelectricity."]}, "run_times": {"this_property": ["r²SCAN DFPT Γ-point phonons, permittivity and Born charges with their ground state (8 atoms, 80 k-points, further k-points of its own for the field's response): 25 s on 16 vCPUs (Intel Xeon)."]}}